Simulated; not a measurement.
{"formula": "AgCoS2", "space_group": "R-3m", "property": "surface energy and band edges", "of": {"face": "(0 1 -1 2)", "termination": "S, with AgCo at 0.63 Å beneath it as cut"}, "method": {"name": "r²SCAN on a slab, with HSE06 for the band edges that are marked so", "program": "dft", "known_error": "In our tests on ten faces, ionisation energies were on average 0.4 eV off in HSE06 and 0.8 in r²SCAN, and up to 1.1 and 1.7 too low (MgO), and seven faces' affinities 0.3 and 0.4 eV off on average, and up to 0.9 and 1.2; the surface energy is untested."}, "notes": ["The slab has no spin, so any moment that Co would take up at the face is left out.", "The cut breaks 8.2 Co–S (2.25 Å) bonds per nm², for the two new faces together.", "The slab is bare and stoichiometric. A learned potential (PET-OMat) chose its cut and starting positions, from which r²SCAN relaxed it, with its middle held. A reconstruction may have been missed.", "The remaining notes are on the crystal's structure and ground state.", "r²SCAN puts Cu's and Ag's filled d levels too high, so such a compound's gap is typically 0.6 to 1.1 eV too narrow, and can close."], "caution": "Some of these results are doubtful; see the notes after them.", "values": {"surface_energy_J_per_m2": 0.59, "ionisation_energy_eV": 5.59, "electron_affinity_eV": 4.96, "ionisation_energy_hse06_eV": 5.84, "electron_affinity_hse06_eV": 4.56, "gap_at_face_eV": 0.63, "tensile_surface_stress_averaged_over_directions_N_per_m": 0.1, "outer_atoms_move_out_from_slab_middle_A": {"S": -0.15}}, "structure": {"cell": {"a": 3.349, "c": 21.201}, "sites": [["Ag", "3a", 0, 0, 0], ["Co", "3b", 0, 0, 0.5], ["S", "6c", 0, 0, 0.1125]], "relaxed_in": "r²SCAN", "starting_structure": "a calculated one from the Open Quantum Materials Database", "slab": {"atoms": 32, "thickness_A": 22.4, "surface_cell": {"a": 3.35, "b": 7.33, "gamma": 90.0}}}, "ground_state": {"method": "r²SCAN", "program": "dft", "energy_above_hull_meV_per_atom": 0, "magnetic_order": "none"}, "notes_on_the_results": {"notes": ["The band edges in HSE06 rest on its gap for the crystal, of 1.28 eV. If this gap lies between the filled and the empty d levels of Co, HSE06 may overstate it, since in pyrite it sets such levels over 1 eV farther apart than GW does (Zhang and Jiang, 2021, Front. Chem. 9, 747972)."]}, "run_times": {"this_property": ["The learned potential PET-OMat, first guess at the structure, which DFT may not use (4 atoms): 12 s on 4 vCPUs (AMD EPYC).", "The learned potential PET-OMat, screening and relaxations of candidate slabs, 3 runs (at most 128 atoms): from 50 s (1 face) to 3.7 min (12 faces) on 16 vCPUs (AMD EPYC), summing to 5.8 min.", "r²SCAN relaxation in a fixed cell, 6 runs (cell with vacuum): from 20 s (24 atoms, 28 k-points, 4 steps) to 62 s (64 atoms, 12 k-points, 4 steps) on 16 vCPUs (AMD EPYC), summing to 4.0 min.", "r²SCAN single point, 9 runs (cell with vacuum): from 15 s (48 atoms, 6 k-points) to 2.2 min (36 atoms, 119 k-points) on 16 vCPUs (AMD EPYC), summing to 7.2 min.", "r²SCAN single point, 7 runs: from 12 s (4 atoms, 468 k-points) to 63 s (4 atoms, 3,332 k-points) on 4 vCPUs (AMD EPYC), summing to 3.3 min.", "r²SCAN single point with band energies, 3 runs (cell with vacuum): from 34 s (32 atoms, 36 k-points, bands at 28 k-points) to 1.8 min (64 atoms, 20 k-points, bands at 20 k-points) on 16 vCPUs (AMD EPYC), summing to 4.1 min.", "r²SCAN single point with band energies, 2 runs (4 atoms, bands at 1 k-point): 5 s (256 k-points) and 6 s (432 k-points) on 4 vCPUs (AMD EPYC).", "HSE06 single point with band energies (4 atoms, 256 k-points, bands at 5 k-points): 12 s on 16 vCPUs (AMD EPYC).", "HSE06 single point, 3 runs (cell with vacuum): from 41 s (24 atoms, 15 k-points) to 2.5 min (48 atoms, 6 k-points) on 16 vCPUs (AMD EPYC), summing to 5.2 min.", "Together these used 7.3 vCPU-hours.", "These runs were for 4 cuts of its faces together."]}}